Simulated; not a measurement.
{"formula": "C2H2N4O3", "space_group": "P2_1/c", "property": "band gap", "method": {"name": "HSE06, without phonons or spin–orbit coupling, but for the values that name the coupling", "program": "dft", "known_error": ""}, "notes": ["HSE06's band edges were sought on its k-mesh, at points where the ground state's bands lie at or near their edges, and where its own levels pointed to a narrower gap. So a place that symmetry doesn't fix is usually taken from those bands, and is only rough.", "Coordinates of k are in the reciprocal axes of the conventional cell."], "structure": {"cell": {"a": 9.302, "b": 5.327, "c": 8.937, "beta": 102.99}, "sites": [["C", "4e", 0.201, 0.2388, 0.2737], ["C", "4e", 0.2635, 0.5472, 0.1413], ["H", "4e", 0.0431, -0.0239, 0.6786], ["H", "4e", 0.4248, 0.0994, 0.3121], ["O", "4e", 0.134, 0.6256, 0.5195], ["O", "4e", 0.1359, 0.088, 0.3387], ["O", "4e", 0.362, 0.6738, 0.4995], ["N", "4e", 0.1492, 0.0481, 0.6926], ["N", "4e", 0.2527, 0.7347, 0.5465], ["N", "4e", 0.3464, 0.228, 0.2638], ["N", "4e", 0.3848, 0.0816, 0.6818]], "relaxed_in": "r²SCAN+rVV10", "starting_structure": "a measured one from the Crystallography Open Database"}, "values": {"band_gap_eV": 3.25, "gap_type": "indirect, but nearly direct", "valence_top_at": "near k = (0, 0.2, 0)", "conduction_bottom_at": "near k = (0, 0.43, 0)", "least_direct_gap_eV": 3.27, "least_direct_gap_at": "near k = (0, 0.4, 0)", "band_gap_with_spin_orbit_eV": 3.26}, "ground_state": {"method": "r²SCAN+rVV10", "program": "dft", "energy_above_hull_meV_per_atom": 440, "band_gap_eV": 2.3, "magnetic_order": "none"}, "notes_on_the_results": {"notes": ["At their nearest, the two edges' k-points lie 0.28 Å⁻¹ apart.", "The gap with spin–orbit coupling is HSE06's, plus the 0.01 eV that the coupling adds to the gap in r²SCAN on this structure."]}, "run_times": {"this_property": ["HSE06 single point with band energies (44 atoms, 30 k-points, bands at 8 k-points): 50 s on 16 vCPUs (Intel Xeon).", "r²SCAN single point (44 atoms, 24 k-points): 27 s on 4 vCPUs (Intel Xeon).", "r²SCAN single point (44 atoms, 100 k-points): 8 s on 16 vCPUs (AMD EPYC).", "r²SCAN single point with band energies, 3 runs (44 atoms, 24 k-points): from 4 s (bands at 8 k-points) to 8 s (bands at 47 k-points) on 16 vCPUs (AMD EPYC), summing to 20 s.", "r²SCAN+SOC single point with band energies (44 atoms, 24 k-points, with a search for the band edges over many further k-points): 13 s on 16 vCPUs (AMD EPYC).", "Together these used 26 vCPU-minutes.", "Of these, the runs added for a study of the band edges with spin–orbit coupling (methods run: r²SCAN, r²SCAN+SOC) used 13 vCPU-minutes.", "A calculation may also rest on runs that weren't added for it."]}}